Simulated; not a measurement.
{"property": "capture of carriers at a defect's level", "host": "monoclinic HfO₂", "formula": "HfO2", "space_group": "P2_1/c", "defect": "S on a site of O next to a vacancy of Hf", "symbol": "S_O–v_Hf", "level": "(+3/+2)", "lies_on": "site 2 of O's 2 kinds (3 Hf at a mean 2.08 Å in the crystal)", "series": ["Capture at the levels of S_O–v_Hf in monoclinic HfO₂", "Capture at the (+3/+2) level of S_O in monoclinic HfO₂, alone and with a neighbouring defect", "Capture at the (+3/+2) level of v_Hf in monoclinic HfO₂, alone and with a neighbouring defect"], "method": "Every value is calculated by DFT, and not measured, in our plane-wave PAW DFT code. Each is under its method's name: the screened hybrid HSE06; DD-r²SCAN, which is r²SCAN with a share of 1/ε∞ = 0.22 of unscreened exact exchange; the middle-range hybrid HISS; or plain r²SCAN, whose gap is too narrow. The cell has 144 sites, on r²SCAN's lattice, with one mean-value k-point and smooth cutoffs centred on 510 eV (HSE06 and HISS) and 540 eV (DD-r²SCAN and r²SCAN). Each charge's start came from a search of many sites, shapes and spins in r²SCAN and HSE06, on an earlier build. HSE06 relaxed those starts. To find two states that a downhill path joins, one charge's structure is then given the other charge and relaxed. Each method relaxed both states at those spins, and followed each along the line through the minima, with closed shells kept unpolarised. Lower electronic states were searched for at both minima's structures, and not at the other points. The points take a looser SCF tolerance than the default, which moved a test's energy by under 0.2 meV. Where the carrier leaves its orbital on the defect, the difference of the two curves is extended as a straight line. Levels have Kumagai and Oba's correction (Phys. Rev. B 89, 195205), and count from that method's own band edges. The ions beyond the cell are added, as a second vibration that a point charge displaces, to the relaxation energies, Huang–Rhys factors, light, barriers and cross-sections. Cross-sections follow Alkauskas, Yan and Van de Walle (Phys. Rev. B 90, 075202), on each method's anharmonic curves. All take HSE06's electron–phonon coupling with the bands within 26 meV of the edge, uncorrected for the cell's charge, and a point charge's Sommerfeld factor at HSE06's harmonic mean mass. That analysis is by our own code. There is no spin–orbit coupling, dispersion term, vibrational entropy or narrowing of the gap by vibrations.", "lab_check": {"result": "This kind missed most of the marks that were set before it was compared with measurements. Only its levels passed. The figures are HSE06's, mostly for Si, Ge and GaN, and no gate oxide or silicon nitride was checked.", "levels": "Passed in HSE06 and DD-r²SCAN, and missed in the other two. 55 of 57 were found, and missed by 0.13 eV on average (10% of the gap), and by up to 0.67. DD-r²SCAN's missed by 0.13, HISS's by 0.18 and r²SCAN's by 0.28. Differences within a host missed by 0.14 eV, which is 90% of their mean size, though those over 0.2 eV had the right sign in 93% of pairs. The only three in oxides (Ga₂O₃ and ZnO) were all about 0.4 eV too shallow (34 to 71% of their depth). HSE06's gaps of GaN and AlN are 8% too narrow, and the other hybrids' 5 to 16% too wide. Oxides' gaps may be further off.", "relaxation_energies": "Missed. 20 were too large by 0.17 eV on average (53% of the measured mean), as an offset and not a factor, and the other hybrids' were larger still. In GaN about 0.07 eV of that comes from how the measured ones are defined. Changes within a host were good to 28%, and those over 0.1 eV had the right sign in 96% of pairs. Ten phonon energies were 37% too low, largely as they leave out the ions beyond the cell.", "light": "Missed. All 16 energies were too low, by 0.45 eV on average (17%; DD-r²SCAN's missed by 12% and HISS's by 11%) and by up to 1.3 in ZnO, though changes over 0.2 eV within a host all had the right sign. Ten widths in GaN were within 11% on average, but their order was unreliable.", "cross_sections": "Missed badly. 30 of 44 got a value. The 16 that release under three times their relaxation energy were off by a median factor of 10, and by up to 10⁵. The other 14 were off by a median factor of about 6,000, and by up to 10¹⁰ or more, nearly all too low, as were all 7 at attractive centres.", "barriers": "Missed. The cross-sections' own had a value for only 11, which missed by 0.02 eV on average, or as much as their size. Of the 16 classical barriers on the curves, 8 were under 0.1 eV, and the rest were 0.12 to 2.3 eV. So a high barrier or a small cross-section here doesn't show that the real capture is slow."}, "known_error": "A random sample, of 69 levels of 25 defects, was repeated in HSE06 in a cell about twice as large, at one k-point. In gaps over 2 eV the levels moved by 0.3% of the gap on average, the relaxation energies by 1.5% of their mean and the barriers by 5% of theirs. In narrower gaps those were 1.3%, 7% and 27%, the last mostly in a few cases. Cross-sections typically moved under twofold, but at worst by over 10⁵ (in Ge). By the later, fuller set of those repeats, about one in nine distances between the minima, and one in seven Huang–Rhys factors, moved by 10% or more. Searching 26 crossings in all coordinates changed their barriers by about 20% of their mean, and lowered 5 by over 0.1 eV. In a small cell, VASP's HSE06 repeated 172 sums of the two relaxation energies to 0.3% of their mean in the wider gaps, and to 0.5% in the narrower. In one more it ended in another electronic state, and was 55% higher. A barrier that rests on an extended curve is rough. Searching 61 defects again, with three times the random moves, found a lower state at 7 of their 183 stable charges (4%).", "definitions": "Q is the mass-weighted distance along the straight line from the higher charge's minimum (x = 0) to the lower's (x = 1). A charge's relaxation energy is its energy at the other's structure above its own minimum. Its phonon energy is from the cell's curvature along Q about that minimum, and its Huang–Rhys factor counts the phonons in its relaxation. A barrier on the curves is the least classical energy at which the two states meet, with the carrier at its band's edge. Tunnelling or a crossing off the line can make a real activation energy far lower, and a repulsive centre's field adds to it. Marcus's is (released − λ)²/4λ, for the mean relaxation energy λ, where the two are within twofold. A capture is inverted if it releases more than the final charge's relaxation energy. Light's energies are vertical ones, between the level and that band's edge. They're given where they lie in the gap and both charges keep the carrier on the defect, and don't show that it glows. A width is at half height, for a Gaussian. It takes one vibration along the line for all those in the cell, and so is narrower than they would give wherever soft and stiff ones both take part. A cross-section is for direct capture by many phonons alone, into one final structure, and is the coefficient over √(3kT/m), with the density-of-states mass. It leaves out capture through excited or hydrogen-like states, other vibrations, Auger capture and light, so a real one can be far larger. The carrier is taken to be in its band, though many oxides trap holes by themselves. A host's atom between the sites, with an empty site beside it, has sometimes just swung aside by about 1 Å, with its bonds whole. A small v is a vacancy.", "notes_with_values_in_HSE06_unless_they_name_another_method": ["In this host HSE06 traps a hole with no defect, about 0.11 eV from its band's edge. So a defect binds one only by as much as its level is deeper than that.", "Some of these results are doubtful; see the notes after them."], "band_gap_eV": {"HSE06": 5.72, "DD-r²SCAN": 6.58, "HISS": 6.58, "r²SCAN": 4.59}, "level_above_valence_band_eV": {"HSE06": 0.51, "DD-r²SCAN": 0.96, "HISS": 0.98, "r²SCAN": -0.15}, "distance_between_the_minima_u½Å": {"HSE06": 3.26, "DD-r²SCAN": 3.27, "HISS": 3.32, "r²SCAN": 3.0}, "longest_move_of_an_atom_Å": {"HSE06": 0.2, "DD-r²SCAN": 0.21, "HISS": 0.21, "r²SCAN": 0.16}, "part_of_each_relaxation_energy_from_ions_beyond_the_cell_eV": 0.28, "states": [{"charge": 3, "net_spin_μB": 1, "structure_in_HSE06": "One S lies between the sites, with 3 O at 1.49 to 1.54 Å and 3 Hf at 2.74 to 3.19 Å. A 3-fold site of O is empty, 1.19 Å from the S. A 7-fold site of Hf is empty, 1.26 Å from the S. The two empty sites are 2.14 Å apart. Of the host's other atoms, these have drawn apart: Hf–O from 2.04 to 2.95 Å.", "relaxation_is_a_rough_one_from_an_extended_curve_in": "HSE06 and r²SCAN", "relaxation_energy_eV": {"HSE06": 1.2, "DD-r²SCAN": 1.26, "HISS": 1.4, "r²SCAN": 0.91}, "phonon_energy_meV": {"HSE06": 28, "DD-r²SCAN": 29, "HISS": 29, "r²SCAN": 25}, "Huang_Rhys_factor": {"HSE06": 36.0, "DD-r²SCAN": 37.0, "HISS": 41.0, "r²SCAN": 28.0}}, {"charge": 2, "net_spin_μB": 0, "structure_in_HSE06": "One S lies between the sites, with 3 O at 1.49 to 1.54 Å and 3 Hf at 2.75 to 3.18 Å. A 3-fold site of O is empty, 1.18 Å from the S. A 7-fold site of Hf is empty, 1.28 Å from the S. The two empty sites are 2.14 Å apart. Of the host's other atoms, these have drawn apart: Hf–O from 2.04 to 2.96 Å.", "relaxation_energy_eV": {"HSE06": 1.54, "DD-r²SCAN": 1.55, "HISS": 1.6, "r²SCAN": 1.3}, "phonon_energy_meV": {"HSE06": 32, "DD-r²SCAN": 33, "HISS": 33, "r²SCAN": 31}, "Huang_Rhys_factor": {"HSE06": 42.0, "DD-r²SCAN": 42.0, "HISS": 43.0, "r²SCAN": 36.0}}], "electron_capture": {"reaction": "S_O–v_Hf(+3) + e⁻ → S_O–v_Hf(+2)", "centre": "attractive", "energy_released_eV": {"HSE06": 5.21, "DD-r²SCAN": 5.62, "HISS": 5.6, "r²SCAN": 4.73}, "barrier_rests_on_an_extended_curve_in": "HSE06", "barrier_on_the_curves_eV": {"DD-r²SCAN": "over 2.5", "HISS": "over 2.5"}, "Marcus's_barrier_eV": {"HSE06": "over 2.5", "DD-r²SCAN": "over 2.5", "HISS": "over 2.5", "r²SCAN": "over 2.5"}, "emitted_light_eV": {"HSE06": 3.68, "DD-r²SCAN": 4.07, "HISS": 4.0, "r²SCAN": 3.44}, "its_width_at_0_K_eV": {"HSE06": 0.61, "DD-r²SCAN": 0.6, "HISS": 0.6, "r²SCAN": 0.58}, "doubts_on_the_cross_section": "In HSE06 the capture releases over three times its relaxation energy, where one vibration gives far too little, and other routes usually take over. An attractive centre often captures much faster through its hydrogen-like states.", "direct_multiphonon_cross_section_at_300_K_cm²": {"HSE06": "under 1e-24", "DD-r²SCAN": "under 1e-24", "HISS": "under 1e-24", "r²SCAN": "under 1e-24"}, "in_HSE06": {"coupling_eV_per_u½Å": 0.0069, "coupling_taken_at": "S_O–v_Hf(+3)", "Sommerfeld_factor_at_300_K": 31.0}}, "hole_capture": {"reaction": "S_O–v_Hf(+2) + h⁺ → S_O–v_Hf(+3)", "centre": "repulsive", "energy_released_eV": {"HSE06": 0.51, "DD-r²SCAN": 0.96, "HISS": 0.98, "r²SCAN": -0.15}, "barrier_rests_on_an_extended_curve_in": "r²SCAN", "barrier_on_the_curves_eV": {"DD-r²SCAN": 0.03, "HISS": 0.04}, "Marcus's_barrier_eV": {"HSE06": 0.14, "DD-r²SCAN": 0.03, "HISS": 0.05, "r²SCAN": 0.36}, "absorbed_light_that_frees_the_carrier_eV": {"HSE06": 2.04, "DD-r²SCAN": 2.51, "HISS": 2.58, "r²SCAN": 1.15}, "doubts_on_the_cross_section": "A point charge overstates the repulsion of so heavy or weakly screened a carrier.", "direct_multiphonon_cross_section_at_300_K_cm²": {"HSE06": 2.3e-21, "DD-r²SCAN": 8.7e-20, "HISS": 4.5e-20, "r²SCAN": "under 1e-24"}, "its_range_among_the_hybrids_in_decades": 1.6, "in_HSE06": {"coupling_eV_per_u½Å": 0.027, "coupling_taken_at": "S_O–v_Hf(+3)", "Sommerfeld_factor_at_300_K": 6.9e-06, "coefficient_at_300_K_cm³_per_s": 1.5e-14, "cross_section_cm²": {"150 K": 1e-23, "450 K": 3.1e-20}, "its_activation_energy_near_300_K_eV": 0.18}}, "agreement_between_methods": {"the_level_lies": {"in the gap's lower half": "HSE06, DD-r²SCAN and HISS", "outside the gap": "r²SCAN"}, "the_lower_barrier_on_the_curves_is": {"the hole's": "HSE06, DD-r²SCAN, HISS and r²SCAN"}, "the_electron's_capture_is": {"inverted": "HSE06, DD-r²SCAN, HISS and r²SCAN"}, "the_hole's_capture_is": {"not inverted": "HSE06, DD-r²SCAN, HISS and r²SCAN"}, "range_of_λ_among_the_hybrids_as_percent_of_its_mean": 9}, "atoms_in_HSE06": {"orbital_that_takes_the_carrier": "By Löwdin's projections at x = 0.5 and one k-point, which can make like atoms differ, it has 54% on O4 (mostly p) and 27% on O9 (mostly p), and 6% on the half of the atoms that is furthest from the defect.", "bonds_and_near_distances_that_change_most_Å_from_+3_to_+2": ["O4–O9 2.19 → 2.46", "O4–Hf5 2.232 → 2.073", "O9–Hf6 2.133 → 2.003", "O10–Hf4 2.195 → 2.290", "O11–Hf3 2.131 → 2.209", "Hf5–O12 2.042 → 2.114", "O4–Hf4 2.176 → 2.107", "O4–O2 3.779 → 3.724", "O1–O5 3.765 → 3.804", "O6–O5 4.288 → 4.260"], "shortest_distances_between_a_vacancy's_neighbours_Å": ["O–S 1.49 → 1.49 (2.57 in the perfect crystal)", "O–S 1.51 → 1.51 (2.79 in the perfect crystal)", "O–S 1.54 → 1.54 (2.53 in the perfect crystal)", "O–O 2.40 → 2.40 (2.83 in the perfect crystal)", "O–O 2.45 → 2.45 (3.25 in the perfect crystal)", "O–O 2.55 → 2.56 (4.02 in the perfect crystal)"], "columns": "atom | place at x = 0, in Å from the defect's middle | move to x = 1, in Å | moments at x = 0 and 1, in μB | Bader charges likewise", "nearest_atoms": ["S1 | 0.23 -0.29 -0.16 | 0.01 0.00 0.01 | 0.00 0.00 | 2.64 2.64", "O1 | 0.66 1.11 -0.39 | 0.03 -0.01 0.03 | 0.01 0.00 | -1.38 -1.38", "O2 | 0.61 -1.07 -1.39 | 0.00 0.01 -0.01 | 0.00 0.00 | -1.42 -1.42", "O3 | -1.29 -0.48 0.04 | 0.01 0.01 0.00 | 0.00 0.00 | -1.40 -1.40", "Hf1 | 2.10 0.93 1.43 | 0.01 0.00 0.01 | 0.00 0.00 | 2.71 2.71", "Hf2 | -0.97 -1.88 1.88 | 0.00 0.00 0.00 | 0.00 0.00 | 2.73 2.73", "O4 | -1.34 2.01 -2.38 | 0.12 0.01 -0.02 | 0.63 0.00 | -0.94 -1.34", "O5 | -1.68 -0.75 -2.68 | -0.02 0.01 0.01 | 0.00 0.00 | -1.35 -1.35", "O6 | -1.76 2.18 0.45 | 0.01 -0.01 -0.01 | 0.01 0.00 | -1.33 -1.33", "O7 | -0.07 -0.88 3.45 | 0.00 0.00 0.00 | 0.00 0.00 | -1.38 -1.38", "O8 | 0.74 2.26 2.05 | 0.00 0.00 0.00 | 0.00 0.00 | -1.36 -1.36", "Hf3 | -2.72 3.07 -1.19 | 0.06 -0.07 -0.11 | 0.00 0.00 | 2.78 2.78", "Hf4 | -2.25 0.79 -3.94 | 0.01 0.10 0.08 | 0.00 0.00 | 2.79 2.78", "Hf5 | -0.08 3.47 -3.49 | -0.02 -0.06 0.04 | 0.01 0.00 | 2.78 2.78", "O9 | -3.36 2.38 -3.17 | -0.19 -0.06 0.01 | 0.29 0.00 | -1.19 -1.35", "O10 | -1.16 -0.65 -5.19 | 0.00 0.01 0.01 | 0.00 0.00 | -1.40 -1.39", "O11 | -2.06 4.63 0.10 | 0.01 -0.02 -0.01 | 0.00 0.00 | -1.40 -1.40", "O12 | 1.15 4.94 -4.21 | -0.01 0.01 0.01 | 0.00 0.00 | -1.36 -1.37", "Hf6 | -5.15 3.50 -3.46 | 0.00 -0.02 0.01 | 0.02 0.00 | 2.79 2.77"]}, "curves_in_HSE06": {"columns": "x | Q in u½Å | the cell's energy in eV above its own minimum, of S_O–v_Hf(+3) | of S_O–v_Hf(+2). Brackets mark a point that the curve leaves out, as one charge's electrons are changing their state there or before it, and a dash one that wasn't obtained.", "points": ["-1.57 | -5.10 | 2.602 | (7.758)", "-1.16 | -3.77 | 1.405 | 5.629", "-0.77 | -2.50 | 0.606 | 3.819", "-0.38 | -1.24 | 0.147 | 2.360", "0.00 | 0.00 | 0.000 | 1.252", "0.25 | 0.81 | 0.061 | 0.711", "0.50 | 1.63 | 0.238 | 0.319", "0.75 | 2.44 | 0.515 | 0.081", "1.00 | 3.26 | (0.826) | 0.000", "1.33 | 4.33 | (1.006) | 0.145", "1.67 | 5.43 | – | 0.608", "2.01 | 6.54 | – | 1.409", "2.36 | 7.67 | – | 2.610"]}, "host_crystal": {"primitive_cell_Å": ["5.1136 0.0000 -0.0068", "0.0000 5.1816 0.0000", "-0.8647 0.0000 5.2237"], "supercell_matrix": [[-1, 2, -1], [1, 2, 1], [2, -1, -1]], "nearest_image_Å": 12.4, "means_over_directions_in_r²SCAN": {"optical_permittivity": 4.55, "static_permittivity": 17.6, "mean_longitudinal_optical_phonon_meV": 83}, "masses_of_one_band_and_valley_in_HSE06": {"electron": {"density_of_states": 1.6, "harmonic_mean": 1.3}, "hole": {"density_of_states": 3.1, "harmonic_mean": 2.7}}}, "notes_on_the_results": {"notes_with_values_in_HSE06_unless_they_name_another_method": ["In S_O–v_Hf(+3), S has left its site.", "S_O–v_Hf(+3) is never the lowest charge (a negative U), by at least 1.77 eV: +4 and 0 are equal at 2.15 eV from the valence band's edge.", "The search for starts, in HSE06 or r²SCAN, met a state well under its own lowest S_O–v_Hf(+3), at this charge or another, in which the host had rearranged further or another defect had formed. That state wasn't taken as a start.", "In S_O–v_Hf(+2), S has left its site.", "S_O–v_Hf(+2) is never the lowest charge (a negative U), by at least 0.12 eV: +4 and 0 are equal at 2.15 eV from the valence band's edge.", "The search for starts, in HSE06 or r²SCAN, met a state well under its own lowest S_O–v_Hf(+2), at this charge or another, in which the host had rearranged further or another defect had formed. That state wasn't taken as a start.", "When the search's S_O–v_Hf(+3), which is 0.09 eV above the lowest, was given an electron, it relaxed to a state 3.96 eV above the lowest S_O–v_Hf(+2).", "In r²SCAN the level lies outside the gap, so one of the two charges would give up its carrier to a band.", "With no defect, this host traps two holes in HSE06 as an O–O bond, and this level is little deeper than that, if at all. "]}, "run_times": ["HSE06 relaxation and search for lower electronic states in our DFT code, 4 runs (143 atoms): 33 to 59 s each on one H100.", "HSE06 in our DFT code: both charges' relaxations, the points of both curves, and the searches for lower electronic states (143 atoms): 227 s on one H100.", "HSE06 relaxation of the perfect supercell, and band edges in the primitive cell, in our DFT code (144 atoms): 19 s on one H200.", "HSE06 electron–phonon couplings with the band edges in our DFT code (143 atoms): 166 s on one H100.", "DD-r²SCAN in our DFT code: both charges' relaxations, the points of both curves, and the searches for lower electronic states (143 atoms): 300 s on one H100.", "DD-r²SCAN relaxation of the perfect supercell, and band edges in the primitive cell, in our DFT code (144 atoms): 17 s on one H200.", "HISS in our DFT code: both charges' relaxations, the points of both curves, and the searches for lower electronic states (143 atoms): 391 s on one H100.", "HISS relaxation of the perfect supercell, and band edges in the primitive cell, in our DFT code (144 atoms): 49 s on one H200.", "r²SCAN in our DFT code: both charges' relaxations, the points of both curves, and the searches for lower electronic states (143 atoms): 1,398 s on 32 vCPUs (AMD EPYC 9755).", "r²SCAN relaxation of the perfect supercell, and band edges in the primitive cell, in our DFT code (144 atoms): 20 s on 32 vCPUs (AMD EPYC)."]}